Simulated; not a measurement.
{"formula": "VPt", "space_group": "P4/mmm", "property": "electron–phonon coupling and superconductivity", "method": {"name": "An attempt at harmonic phonons and their coupling to the electrons by linear response in r²SCAN, without spin–orbit coupling, and then at the isotropic Eliashberg equations, with an assumed μ* of 0.13, the conventional value (arXiv:cond-mat/9604124), which we take at the phonons' root mean square energy", "program": "dft", "known_error": "In our tests on 39 superconductors it gave 0.3 to 5.5 times the measured transition temperature, and typically 1.3 times, on 20 its λ was typically 1.5 times the value inferred from experiment, and a few metals that hardly superconduct, or don't, got transitions of up to 12 K."}, "notes": ["Spin–orbit coupling is left out, which may matter with Pt.", "In our test, V and two compounds of Ni got three to five times their measured transitions, and other crystals that are rich in V, Cr or Ni may too.", "The remaining notes are on the crystal's structure and ground state.", "A real form can lie above another if it is made at high pressure or temperature. DFT can also misrank two forms, as r²SCAN puts rutile above anatase, and hcp Co above bcc.", "r²SCAN can give a metal moments that are too large, or that the real one lacks, and can choose the wrong order."], "caution": "Some of these results are doubtful; see the notes after them.", "values": {"electron_phonon_coupling_lambda": null, "superconducting_temperature_K": null}, "structure": {"cell": {"a": 2.706, "c": 3.878}, "sites": [["V", "1a", 0, 0, 0], ["Pt", "1d", 0.5, 0.5, 0.5]], "relaxed_in": "r²SCAN", "starting_structure": "a measured one from the Crystallography Open Database"}, "ground_state": {"method": "r²SCAN", "program": "dft", "energy_above_hull_meV_per_atom": 41, "magnetic_order": "antiferromagnetic"}, "notes_on_the_results": {"notes": ["No value is given. The ground state has moments, which a run in PBEsol didn't keep, and this calculation is of the crystal without them.", "The run's numbers follow all the same. They may be far off.", "The DFT code relaxed the crystal again in r²SCAN, where its volume is 1.4% smaller. Linear response gave its harmonic phonons and their coupling to the electrons, on a mesh that stands for a supercell 12 Å wide. The electrons' smearing of 0.4 eV, with which the phonons were calculated, can hide a weak charge-density wave. For the sums over the Fermi surface, the phonons and their coupling were interpolated onto a much denser mesh.", "Coupling: λ = 0.36, with 0.58 states per eV per atom at r²SCAN's Fermi level. The density of states is averaged over much less than 0.1 eV, and a mean over that range differs from it. The phonons that couple have a logarithmic mean of 21.0 meV and a root mean square of 23.6 meV, so λ⟨ω²⟩ = 200 meV². That product goes inversely as the mass of the atoms that move, so it weighs light atoms most, and compares the strength of scattering only between crystals of like masses. The highest phonon is 39.3 meV.", "Phonons under 24.7 meV give half of λ. By wavevector, the 29% of the zone that couples most strongly gives half. The three lowest of the 6 branches give 37%. By the atoms that move, V gives 0.22 and Pt gives 0.14.", "Transition: the isotropic Eliashberg equations give 0.15 K with an assumed repulsion of μ* = 0.13 at the phonons' root mean square energy, 0.47 K with 0.10 and none down to 0.1 K with 0.16. McMillan's formula gives 0.17 K, and Allen and Dynes's 0.18 K.", "The anisotropic equations, which let the gap vary over the Fermi surface as it can in a clean crystal, and follow the density of states away from the Fermi level, give 0.19 K. At a quarter of that temperature, the middle 90% of the states at the Fermi level have gaps of 0.016 to 0.037 meV, a spread of 78% of their mean. With a transition under 1 K, that spread is unsure, and isn't among the values.", "The coupling makes the electrons 1 + λ = 1.36 times as heavy, and with that their heat capacity over the temperature is γ = 3.70 mJ/(mol K²) per formula unit. The bands alone give a plasma energy of E = 5.7 eV and a Fermi speed of v = 0.55 × 10⁶ m/s, in the mean over directions. Without defects, the London penetration depth is then ħc√(1 + λ)/E = 40 nm. Mitrović's fit gives a superconducting gap of Δ = 0.023 meV for the isotropic transition, and so a coherence length of ħv/(πΔ(1 + λ)) = 3690 nm.", "With an eighth of the points on the mesh for the Fermi surface, λ comes out within 1%, and the transition within 0.1 K. The full mesh's density of states is within 3% of the converged one. The phonons' own mesh wasn't refined. The phonons were calculated directly at none of the wavevectors that would double the primitive cell, so an instability there could be missed.", "The remaining notes are on the crystal's structure and ground state.", "The crystal lies 41 meV per atom above another structure of this formula, one from the Materials Project in space group Pmma."]}, "run_times": {"this_property": ["r²SCAN single point (2 atoms, 294 k-points): 3 s on 4 vCPUs (Intel Xeon).", "r²SCAN relaxation, 2 runs (2 atoms): 15 s (2,916 k-points, 6 steps) and 18 s (7,436 k-points, 4 steps) on 4 vCPUs (Intel Xeon).", "r²SCAN DFPT electron–phonon coupling with its ground state, Boltzmann resistivity and Eliashberg equations (2 atoms, 2,025 k-points, 75-point q-mesh, 38,400-point fine k- and q-mesh): 4.7 min on 16 vCPUs (Intel Xeon).", "Together these used 77 vCPU-minutes."]}}